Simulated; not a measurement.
{"formula": "K4PbCl6", "space_group": "R-3c", "property": "orbital make-up of the electronic states", "method": {"name": "r²SCAN+rVV10, with Löwdin's projections of the states", "program": "our DFT code", "known_error": "In our tests on 61 crystals, our DFT code and VASP agreed within 0.05 eV on a centre and 1 point on a share nine times in ten, but another choice of orbitals often changes a share by 10 to 60% of itself, and typically moves a centre by 0.1 eV, or by 0.3 for an early metal's d and 0.7 for a metal's p."}, "notes": ["Our DFT code projects the states on free atoms' orbitals, made orthogonal by Löwdin's method, and our own script averages over energy, so counts and shares are approximate.", "A shell's centre is the mean energy of the middle 80% of its filled states, over all its element's atoms, and its marks are the means around their 10% and 90% points. Its count includes its share of the bonds, so a formally empty shell has one too.", "Energies are from the valence-band top, and states are counted down to −17 eV. A shell may have gaps between its marks, so its centre is a mean and needn't be a level. Weight in a distant band can pull a mark far out, and the centre too.", "The shares of the highest filled and the lowest empty state are means over any states that are degenerate with them. Those within 0.3 eV can differ, since a flatter band nearby can outweigh that state.", "The rest of the states lies in shells that aren't named, such as most elements' outer s, or in no orbital, as between the atoms. Most metals' empty p shells aren't projected on, so their neighbours' counts and shares take in part of that weight.", "These states are calculated without spin–orbit coupling, which would split Pb 6p.", "The remaining notes are on the crystal's structure and ground state.", "Without spin–orbit coupling, the gap in r²SCAN+rVV10 of a halide of Tl or Pb is typically about 10% too narrow.", "With spin–orbit coupling a gap in r²SCAN+rVV10 is usually too narrow, so it needn't be nearer the real one than the gap without."], "structure": {"cell": {"a": 12.299, "c": 15.05}, "sites": [["K", "6a", 0, 0, 0.25], ["K", "18e", 0.38, 0, 0.25], ["Pb", "6b", 0, 0, 0], ["Cl", "36f", 0.0328, 0.2018, 0.3892]], "relaxed_in": "r²SCAN+rVV10", "starting_structure": "a calculated one from the Alexandria database"}, "values": {"filled_shells": {"K 3p": {"electrons_per_atom": 6.0, "centre_eV": -12.23, "lower_mark_eV": -12.3, "upper_mark_eV": -12.1}, "Pb 6s": {"electrons_per_atom": 1.9, "centre_eV": -5.8, "lower_mark_eV": -7.8, "upper_mark_eV": -0.1}, "Pb 6p": {"electrons_per_atom": 1.4, "centre_eV": null, "lower_mark_eV": null, "upper_mark_eV": -2.4}, "Cl 3p": {"electrons_per_atom": 5.7, "centre_eV": -1.77, "lower_mark_eV": -2.7, "upper_mark_eV": -1.0}}, "shares_within_0.3_eV_of_the_valence_band_top_percent": {"Cl 3p": 76, "Pb 6s": 22, "the rest": 2}, "shares_within_0.3_eV_of_the_conduction_band_bottom_percent": {"Pb 6p": 63, "Cl 3p": 15, "the rest": 22}, "shares_of_the_highest_filled_state_percent": {"Cl 3p": 76, "Pb 6s": 22, "the rest": 1}, "shares_of_the_lowest_empty_state_percent": {"Pb 6p": 64, "Cl 3p": 13, "the rest": 22}}, "ground_state": {"method": "r²SCAN+rVV10", "program": "our DFT code", "energy_above_hull_meV_per_atom": 32, "magnetic_order": "none"}, "notes_on_the_results": {"notes": ["Part of Pb 6p lies far down, among the s bands, which pull its lower mark down to −14.1 eV, and can pull its centre too, which comes out at −4.58 eV, so neither is given as a value.", "The highest energy at which K 3p holds most of the states is −12.05 eV, and the next band begins 5.05 eV above that."]}, "run_times": {"this_property": ["Our DFT code, r²SCAN+rVV10 single point with density of states (22 atoms, 3×3×3 k-mesh, 7×7×7 k-mesh for the density of states): 38 s on 16 vCPUs (AMD EPYC)."]}}